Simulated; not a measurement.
{"formula": "BaSrPdF6", "space_group": "Aea2", "property": "infrared spectrum", "method": {"name": "r²SCAN, from the harmonic vibrations at Γ and the Born charges", "program": "dft", "known_error": "In our tests of r²SCAN on 200 measured infrared and Raman lines of 41 crystals, half of the frequencies were within 1.6% and nine in ten within 7%, soft ones worst, but no intensity was compared with a measurement."}, "notes": ["By symmetry, the optical modes are 12A2, seen in Raman spectra alone; and 11A1 + 14B1 + 14B2, seen in both Raman and infrared spectra.", "Only a few kinds of bond are examined in naming a mode's motion, so it may also stretch others.", "The lines are at their harmonic, transverse frequencies. Stability away from Γ wasn't calculated. Intensities are areas, averaged over directions and for a mole of the formula as it's written. A relative one has the largest as 100, and is null where symmetry forbids the line. Brackets give the direction of the field that is absorbed. Only the main shares of the kinetic energy are given.", "The remaining notes are on the crystal's structure and ground state.", "In our tests on compounds of Rh, Ir, Pd, Pt or Au with oxygen or a halogen, the gap in r²SCAN was typically 30 to 50% narrower than HSE06's, which may itself be too wide."], "structure": {"cell": {"a": 5.979, "b": 5.985, "c": 16.951}, "sites": [["Ba", "4a", 0, 0, 0], ["Sr", "4a", 0, 0, 0.3238], ["Pd", "4a", 0, 0, 0.6678], ["F", "8b", 0.1621, 0.1617, 0.5837], ["F", "8b", 0.165, 0.1646, 0.751], ["F", "8b", 0.2479, 0.2572, 0.4066]], "relaxed_in": "r²SCAN", "starting_structure": "a calculated one from the Materials Project"}, "values": {"infrared_active_lines": 39, "strongest_line_cm-1": 285, "its_intensity_km_per_mol": 361, "total_intensity_km_per_mol": 1883, "highest_polar_longitudinal_frequency_cm-1": 566, "lines": [{"frequency_cm-1": 61, "symmetry": "B2 (∥ b)", "relative_intensity": 1, "raman_active": true, "kinetic_energy": "F 84%", "motion": "turns PdF₄ groups"}, {"frequency_cm-1": 65, "symmetry": "B1 (∥ a)", "relative_intensity": 2, "raman_active": true, "kinetic_energy": "F 80%", "motion": "turns PdF₄ groups"}, {"frequency_cm-1": 71, "symmetry": "B2 (∥ b)", "relative_intensity": 3, "raman_active": true, "kinetic_energy": "Ba 39%, F 33%, Pd 25%"}, {"frequency_cm-1": 72, "symmetry": "B1 (∥ a)", "relative_intensity": 2, "raman_active": true, "kinetic_energy": "F 43%, Ba 32%, Pd 23%"}, {"frequency_cm-1": 81, "symmetry": "A2", "relative_intensity": null, "raman_active": true, "kinetic_energy": "Ba 91%"}, {"frequency_cm-1": 91, "symmetry": "B1 (∥ a)", "relative_intensity": 0, "raman_active": true, "kinetic_energy": "Sr 32%, Ba 30%, F 23%"}, {"frequency_cm-1": 94, "symmetry": "B2 (∥ b)", "relative_intensity": 0, "raman_active": true, "kinetic_energy": "Sr 34%, F 32%, Ba 17%"}, {"frequency_cm-1": 105, "symmetry": "A2", "relative_intensity": null, "raman_active": true, "kinetic_energy": "Pd 52%, F 37%", "motion": "shifts PdF₄ groups"}, {"frequency_cm-1": 109, "symmetry": "B1 (∥ a)", "relative_intensity": 3, "raman_active": true, "kinetic_energy": "Pd 45%, Sr 27%, F 17%"}, {"frequency_cm-1": 110, "symmetry": "B2 (∥ b)", "relative_intensity": 2, "raman_active": true, "kinetic_energy": "Pd 59%, Sr 15%", "motion": "shifts PdF₄ groups"}, {"frequency_cm-1": 111, "symmetry": "A2", "relative_intensity": null, "raman_active": true, "kinetic_energy": "Sr 87%"}, {"frequency_cm-1": 125, "symmetry": "B2 (∥ b)", "relative_intensity": 0, "raman_active": true, "kinetic_energy": "Ba 61%, Sr 25%"}, {"frequency_cm-1": 129, "symmetry": "B1 (∥ a)", "relative_intensity": 0, "raman_active": true, "kinetic_energy": "Ba 53%, Pd 21%"}, {"frequency_cm-1": 134, "symmetry": "A1 (∥ c)", "relative_intensity": 32, "raman_active": true, "kinetic_energy": "Ba 33%, Pd 32%, F 24%", "motion": "shifts PdF₄ groups"}, {"frequency_cm-1": 148, "symmetry": "A1 (∥ c)", "relative_intensity": 0, "raman_active": true, "kinetic_energy": "F 92%"}, {"frequency_cm-1": 156, "symmetry": "A1 (∥ c)", "relative_intensity": 0, "raman_active": true, "kinetic_energy": "Sr 48%, F 27%, Ba 24%"}, {"frequency_cm-1": 163, "symmetry": "B2 (∥ b)", "relative_intensity": 1, "raman_active": true, "kinetic_energy": "Sr 71%, Ba 17%"}, {"frequency_cm-1": 164, "symmetry": "B1 (∥ a)", "relative_intensity": 1, "raman_active": true, "kinetic_energy": "Sr 77%, Ba 19%"}, {"frequency_cm-1": 175, "symmetry": "A1 (∥ c)", "relative_intensity": 0, "raman_active": true, "kinetic_energy": "F 100%", "motion": "turns PdF₄ groups"}, {"frequency_cm-1": 183, "symmetry": "B1 (∥ a)", "relative_intensity": 49, "raman_active": true, "kinetic_energy": "F 83%"}, {"frequency_cm-1": 189, "symmetry": "A1 (∥ c)", "relative_intensity": 3, "raman_active": true, "kinetic_energy": "F 99%"}, {"frequency_cm-1": 195, "symmetry": "B2 (∥ b)", "relative_intensity": 62, "raman_active": true, "kinetic_energy": "F 78%"}, {"frequency_cm-1": 204, "symmetry": "A2", "relative_intensity": null, "raman_active": true, "kinetic_energy": "F 99%", "motion": "bends PdF₄ groups"}, {"frequency_cm-1": 205, "symmetry": "B2 (∥ b)", "relative_intensity": 2, "raman_active": true, "kinetic_energy": "F 85%", "motion": "turns PdF₄ groups"}, {"frequency_cm-1": 205, "symmetry": "B1 (∥ a)", "relative_intensity": 0, "raman_active": true, "kinetic_energy": "F 83%", "motion": "turns PdF₄ groups"}, {"frequency_cm-1": 214, "symmetry": "B1 (∥ a)", "relative_intensity": 6, "raman_active": true, "kinetic_energy": "F 86%", "motion": "bends PdF₄ groups"}, {"frequency_cm-1": 214, "symmetry": "A2", "relative_intensity": null, "raman_active": true, "kinetic_energy": "F 96%"}, {"frequency_cm-1": 216, "symmetry": "B2 (∥ b)", "relative_intensity": 0, "raman_active": true, "kinetic_energy": "F 88%"}, {"frequency_cm-1": 217, "symmetry": "A1 (∥ c)", "relative_intensity": 0, "raman_active": true, "kinetic_energy": "F 82%", "motion": "bends PdF₄ groups"}, {"frequency_cm-1": 224, "symmetry": "A1 (∥ c)", "relative_intensity": 3, "raman_active": true, "kinetic_energy": "F 86%", "motion": "bends PdF₄ groups"}, {"frequency_cm-1": 227, "symmetry": "A2", "relative_intensity": null, "raman_active": true, "kinetic_energy": "F 98%"}, {"frequency_cm-1": 230, "symmetry": "B2 (∥ b)", "relative_intensity": 1, "raman_active": true, "kinetic_energy": "F 87%", "motion": "bends PdF₄ groups"}, {"frequency_cm-1": 235, "symmetry": "A1 (∥ c)", "relative_intensity": 0, "raman_active": true, "kinetic_energy": "F 100%", "motion": "bends PdF₄ groups"}, {"frequency_cm-1": 236, "symmetry": "A2", "relative_intensity": null, "raman_active": true, "kinetic_energy": "F 85%", "motion": "bends PdF₄ groups"}, {"frequency_cm-1": 243, "symmetry": "B1 (∥ a)", "relative_intensity": 5, "raman_active": true, "kinetic_energy": "F 90%"}, {"frequency_cm-1": 258, "symmetry": "A2", "relative_intensity": null, "raman_active": true, "kinetic_energy": "F 96%", "motion": "bends PdF₄ groups"}, {"frequency_cm-1": 266, "symmetry": "B1 (∥ a)", "relative_intensity": 41, "raman_active": true, "kinetic_energy": "F 86%", "motion": "bends PdF₄ groups"}, {"frequency_cm-1": 266, "symmetry": "B2 (∥ b)", "relative_intensity": 36, "raman_active": true, "kinetic_energy": "F 85%", "motion": "bends PdF₄ groups"}, {"frequency_cm-1": 270, "symmetry": "B1 (∥ a)", "relative_intensity": 0, "raman_active": true, "kinetic_energy": "F 95%"}, {"frequency_cm-1": 274, "symmetry": "B2 (∥ b)", "relative_intensity": 0, "raman_active": true, "kinetic_energy": "F 97%"}, {"frequency_cm-1": 285, "symmetry": "A1 (∥ c)", "relative_intensity": 100, "raman_active": true, "kinetic_energy": "F 90%"}, {"frequency_cm-1": 305, "symmetry": "A2", "relative_intensity": null, "raman_active": true, "kinetic_energy": "F 100%"}, {"frequency_cm-1": 323, "symmetry": "A2", "relative_intensity": null, "raman_active": true, "kinetic_energy": "F 100%"}, {"frequency_cm-1": 433, "symmetry": "B1 (∥ a)", "relative_intensity": 0, "raman_active": true, "kinetic_energy": "F 100%", "motion": "stretches Pd–F antisymmetrically"}, {"frequency_cm-1": 434, "symmetry": "B2 (∥ b)", "relative_intensity": 0, "raman_active": true, "kinetic_energy": "F 100%", "motion": "stretches Pd–F antisymmetrically"}, {"frequency_cm-1": 494, "symmetry": "A2", "relative_intensity": null, "raman_active": true, "kinetic_energy": "F 74%, Pd 26%", "motion": "stretches Pd–F antisymmetrically"}, {"frequency_cm-1": 496, "symmetry": "B1 (∥ a)", "relative_intensity": 48, "raman_active": true, "kinetic_energy": "F 74%, Pd 26%", "motion": "stretches Pd–F antisymmetrically"}, {"frequency_cm-1": 496, "symmetry": "B2 (∥ b)", "relative_intensity": 47, "raman_active": true, "kinetic_energy": "F 73%, Pd 26%", "motion": "stretches Pd–F antisymmetrically"}, {"frequency_cm-1": 506, "symmetry": "A2", "relative_intensity": null, "raman_active": true, "kinetic_energy": "F 100%", "motion": "stretches Pd–F symmetrically"}, {"frequency_cm-1": 510, "symmetry": "A1 (∥ c)", "relative_intensity": 0, "raman_active": true, "kinetic_energy": "F 99%", "motion": "stretches Pd–F symmetrically"}, {"frequency_cm-1": 528, "symmetry": "A1 (∥ c)", "relative_intensity": 65, "raman_active": true, "kinetic_energy": "F 75%, Pd 25%", "motion": "stretches Pd–F antisymmetrically"}]}, "ground_state": {"method": "r²SCAN", "program": "dft", "energy_above_hull_meV_per_atom": 14, "magnetic_order": "none"}, "notes_on_the_results": {"notes": ["The Born charges, as means over directions and each element's atoms, are 2.71 for Ba, 2.55 for Sr, 1.69 for Pd and −1.16 for F. A line's dipole needn't follow from the mean Born charges, since their principal values run from 0.56 to 2.30 for Pd and from −1.82 to −0.57 for F."]}, "run_times": {"this_property": ["r²SCAN DFPT Γ-point phonons, permittivity and Born charges with their ground state (18 atoms, 75 k-points, further k-points of its own for the field's response): 89 s on 16 vCPUs (Intel Xeon)."]}}